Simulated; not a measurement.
{"formula": "LaPdBi", "space_group": "F-43m", "property": "electronic permittivity and Born charges", "method": {"name": "HSE06 perturbation theory, with the ions held, on the structure from r²SCAN+rVV10", "program": "dft", "known_error": "In our tests of HSE06 on 19 crystals without moments, the electronic permittivity was typically 2% from the measured one, and at worst 35% too low."}, "notes": ["The indices and the reflectance, at normal incidence, hold well below the gap and above the vibrations, and the polarisability is by Clausius and Mossotti's relation.", "The structure's stability wasn't tested in HSE06.", "The remaining notes are on the crystal's structure and ground state.", "The ground state's two gaps alone don't show whether spin–orbit coupling has inverted the bands.", "Without spin–orbit coupling, the gap in r²SCAN+rVV10 of a compound of Pb, Bi or Po can be far wider than the real one, as it is in PbTe and Bi₂Te₃.", "With spin–orbit coupling a gap in r²SCAN+rVV10 is usually too narrow, unless the bands are inverted, so it needn't be nearer the real one than the gap without."], "caution": "Some of these results are doubtful; see the notes after them.", "structure": {"cell": {"a": 6.888}, "sites": [["La", "4a", 0, 0, 0], ["Pd", "4c", 0.25, 0.25, 0.25], ["Bi", "4b", 0.5, 0.5, 0.5]], "relaxed_in": "r²SCAN+rVV10", "starting_structure": "a calculated one from the Materials Project"}, "values": {"electronic_permittivity": 17.3, "refractive_index": 4.16, "principal_refractive_indices": [4.159, 4.159, 4.159], "birefringence": 0.0, "reflectance_below_the_gap": 0.375, "electronic_polarisability_Å3_per_formula_unit": 16.5, "electronic_permittivity_tensor": [[17.3, 0, 0], [0, 17.3, 0], [0, 0, 17.3]], "born_charges_e": [{"site": "La", "mean": 2.6}, {"site": "Pd", "mean": -1.18}, {"site": "Bi", "mean": -1.42}]}, "ground_state": {"method": "r²SCAN+rVV10", "program": "dft", "energy_above_hull_meV_per_atom": 0, "magnetic_order": "none"}, "notes_on_the_results": {"notes": ["Where the gap without exact exchange is narrow or closed, as it is here, HSE06's electronic permittivity can be far off.", "Spin–orbit coupling more than halves the gap in r²SCAN+rVV10, so these values, which leave it out, may be far off."]}, "run_times": {"this_property": ["HSE06 single point (3 atoms, 5×5×5 k-mesh): 9 s on 16 vCPUs (AMD EPYC).", "HSE06 DFPT permittivity and Born charges with their ground state (3 atoms, 5×5×5 k-mesh, 8×8×8 non-uniform k-mesh for the field's response in a reduced basis, 3×3×3 k-mesh for the exact exchange in that response): 2.2 min on 16 vCPUs (AMD EPYC).", "Together these used 37 vCPU-minutes."]}}